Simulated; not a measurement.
{"formula": "FePt5Cu4", "space_group": "P4/mmm", "property": "orbital make-up of the electronic states", "method": {"name": "r²SCAN, with Löwdin's projections of the states", "program": "our DFT code", "known_error": "In our tests on 61 crystals, our DFT code and VASP agreed within 0.05 eV on a centre and 1 point on a share nine times in ten, but another choice of orbitals often changes a share by 10 to 60% of itself, and typically moves a centre by 0.1 eV, or by 0.3 for an early metal's d and 0.7 for a metal's p."}, "notes": ["Our DFT code projects the states on free atoms' orbitals, made orthogonal by Löwdin's method, and our own script averages over energy, so counts and shares are approximate.", "A shell's centre is the mean energy of the middle 80% of its filled states, over all its element's atoms, and its marks are the means around their 10% and 90% points. Its count includes its share of the bonds, so a formally empty shell has one too.", "Energies are from the Fermi level, and states are counted down to −12 eV. A shell may have gaps between its marks, so its centre is a mean and needn't be a level. Weight in a distant band can pull a mark far out, and the centre too.", "Densities of states are of both spins, and are converged to about 5%, except beside narrow peaks and in dips. Those at the Fermi level are averaged over about 0.1 eV, so beside a steep edge they take in its tail.", "The rest of the states lies in shells that aren't named, such as most elements' outer s, or in no orbital, as between the atoms. Most metals' empty p shells aren't projected on, so their neighbours' counts and shares take in part of that weight.", "These states are calculated without spin–orbit coupling, which would split Pt 5d.", "The remaining notes are on the crystal's structure and ground state.", "r²SCAN puts the magnetic metals Cr, Fe and Co too low in energy beside many of their compounds, so one that has been made can seem unstable, most of all where that element is among its competing phases.", "r²SCAN can give a metal moments that are too large, or that the real one lacks, and can choose the wrong order."], "values": {"filled_shells": {"Fe 3d": {"electrons_per_atom": 6.5, "centre_eV": -3.54, "lower_mark_eV": -5.8, "upper_mark_eV": -0.8}, "Pt 5d": {"electrons_per_atom": 9.1, "centre_eV": -3.18, "lower_mark_eV": -5.6, "upper_mark_eV": -0.7}, "Cu 3d": {"electrons_per_atom": 9.7, "centre_eV": -2.34, "lower_mark_eV": -4.3, "upper_mark_eV": -0.9}}, "states_at_the_fermi_level_per_eV_per_atom": 0.58, "mean_states_per_eV_per_atom_in_ranges_from_the_fermi_level": {"−1.5 to 0 eV": 1.52, "−0.3 to 0 eV": 1.01, "0 to 0.3 eV": 0.47, "0 to 1.5 eV": 0.42}, "shares_at_the_fermi_level_percent": {"Pt 5d": 45, "Cu 3d": 21, "Fe 3d": 14, "the rest": 20}, "states_at_the_fermi_level_per_eV_per_atom_of_its_element": {"Fe 3d": 0.82, "Pt 5d": 0.52, "Cu 3d": 0.31}}, "structure": {"cell": {"a": 2.758, "c": 17.82}, "sites": [["Fe", "1a", 0, 0, 0], ["Pt", "1d", 0.5, 0.5, 0.5], ["Pt", "2h", 0.5, 0.5, 0.1005], ["Pt", "2h", 0.5, 0.5, 0.301], ["Cu", "2g", 0, 0, 0.2023], ["Cu", "2g", 0, 0, 0.4006]], "relaxed_in": "r²SCAN", "starting_structure": "a calculated one from the Alexandria database"}, "ground_state": {"method": "r²SCAN", "program": "our DFT code", "energy_above_hull_meV_per_atom": 31, "magnetic_order": "antiferromagnetic"}, "notes_on_the_results": {"notes": ["Within 1.5 eV of the Fermi level the density of states, per eV and atom and averaged over about 0.1 eV, is highest (2.33) at −1.40 eV. Within 1.5 eV of the Fermi level it is lowest (0.36) at +0.60 eV."]}, "run_times": {"this_property": ["Our DFT code, r²SCAN single point with density of states (20 atoms, 507 k-points, 1,728-point k-mesh for the density of states, spin-polarised): 2.0 min on 16 vCPUs (AMD EPYC)."]}}